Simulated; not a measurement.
{"formula": "Tl2YPuO6", "space_group": "Fm-3m", "property": "refractive index and optical absorption", "method": {"name": "r²SCAN by independent particles, moved to HSE06's gap, without excitons, local fields, phonons or spin–orbit coupling", "program": "dft", "known_error": "We have no test on magnets, and in our tests on 54 other crystals with direct gaps over 1.2 eV, it missed the refractive index measured below the gap by 3% on average."}, "notes": ["Spin–orbit coupling, which is left out, splits a partly filled f shell, and may change the gap and this spectrum markedly.", "The onsets share the error of HSE06's gap. We have no test on such magnets, and in our tests on four magnetic dioxides of actinides HSE06 missed the measured gap by 0.3 eV on average.", "The remaining notes are on the crystal's structure and ground state.", "A partly filled 5f shell has several states in r²SCAN, and a calculation can end in one that is up to 0.1 eV per atom above the lowest, with another gap and another ranking of the magnetic orders.", "r²SCAN puts the filled 5f levels of plutonium too high and the empty ones too low, so the real gap may be much wider than r²SCAN's, as it was by 1.5 to 2 eV in our tests of three dioxides.", "The ground state's two gaps alone don't show whether spin–orbit coupling has inverted the bands.", "With spin–orbit coupling a gap in r²SCAN is usually too narrow, unless the bands are inverted, so it needn't be nearer the real one than the gap without.", "r²SCAN can choose the wrong magnetic order, or give one to a crystal that really has none."], "caution": "Some of these results are doubtful; see the notes after them.", "values": {"refractive_index_at_long_wavelengths": 2.47, "electronic_permittivity": 6.1, "refractive_index_at_589_nm": 2.74, "abbe_number": null, "onset_of_direct_absorption_at_1_per_μm_eV": 1.95, "onset_above_band_gap_eV": 0.24, "onset_of_direct_absorption_at_10_per_μm_eV": 2.84, "direct_absorption_at_589_nm_per_μm": 2.0, "efficiency_of_an_ideal_solar_cell_0.5_μm_thick_by_direct_absorption_percent": 20.8}, "structure": {"cell": {"a": 8.572}, "sites": [["Tl", "8c", 0.25, 0.25, 0.25], ["Y", "4a", 0, 0, 0], ["Pu", "4b", 0.5, 0.5, 0.5], ["O", "24e", 0.2654, 0, 0]], "relaxed_in": "r²SCAN", "starting_structure": "a calculated one from the Alexandria database"}, "ground_state": {"method": "r²SCAN", "program": "dft", "energy_above_hull_meV_per_atom": 121, "magnetic_order": "antiferromagnetic"}, "notes_on_the_results": {"notes": ["Every transition is moved up by 0.74 eV, which makes the least direct gap 1.72 eV, as in HSE06. That is also its band gap, to within 0.02 eV.", "The transition across r²SCAN's least direct gap is forbidden or nearly so: its Kane energy 2|p|²/m is under 0.01 eV. The first transition at that point whose mean Kane energy is 1 eV or more lies 2.67 eV higher.", "The polarisations' onsets lie close together: their spread, from where one reaches 1 per μm to where all do, is 0.01 eV.", "Up to 9 eV, the mean ε₂, smoothed by 0.1 eV, has 5 peaks, of which the lowest in energy and the most prominent are 6.1 at 3.1 eV, 7.9 at 5.8 eV, 9.7 at 7.1 eV and 9.3 at 8.1 eV.", "Light of 589 nm lies above the direct gap, so the index there is the real part of a complex one, which we haven't tested and which can change fast with the wavelength. The mean index rises by 0.1265 from 656 to 486 nm, for an Abbe number of 13.8, which doesn't count, since the crystal absorbs at or near those wavelengths.", "Sunlight (AM1.5G) offers 22.3 mA/cm² above the band gap of 1.71 eV, of which a film 500 nm thick on a mirror, with no reflection at its front, absorbs 16.2. With only the radiative loss of a perfect absorber with that gap, a film's efficiency would be 20.8%.", "In a magnet one shift for all transitions is crude, and those within an ion's own shell, which colour many such crystals, are missing. Its magnetic order, with its orbitals, has less symmetry than the given structure, and so adds to any difference between polarisations. Domains, or warmth, would average that part out. With Tl and Pu, spin–orbit coupling could lower the edge by anything from almost nothing to about 1.2 eV, and no value from this spectrum is corrected for that. If p, d or f levels of Tl and Pu form a band edge, spin–orbit coupling mixes them, which can brighten a weak or forbidden transition, though not one that parity forbids. r²SCAN misplaces the f levels of Pu, so the transitions from or to them are unreliable.", "The order of its spins splits polarisations that the given structure makes alike, so the spread of the onsets is unsure, and the birefringence may owe something to that order.", "The remaining notes are on the crystal's structure and ground state.", "The ground state's moments on plutonium are the spins alone, without the orbital moments that spin–orbit coupling brings. The real moments on plutonium, and their order, may be quite different, or they may vanish."]}, "run_times": {"this_property": ["HSE06 single point with band energies, 2 runs (20 atoms, 25 k-points, bands at 4 k-points, spin-polarised): 2.1 to 2.4 min each on 16 vCPUs (AMD EPYC).", "PBEsol+U single point, 2 runs (20 atoms, 16 k-points, spin-polarised): 7 s each on 4 vCPUs (AMD EPYC).", "PBEsol+U search for the lowest filling of the orbitals (20 atoms, 16 k-points, spin-polarised, light settings): 33 s on 4 vCPUs (AMD EPYC).", "r²SCAN single point with independent-particle optics, 2 runs (20 atoms, 108 k-points, spin-polarised): 16 s (1 k-point for the optics, 61 empty bands) and 2.3 min (99 empty bands, k·p interpolation between the k-points) on 16 vCPUs (AMD EPYC).", "Together these used 2.0 vCPU-hours."]}}